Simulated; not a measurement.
{"formula": "RhZn2Al", "space_group": "I4/mmm", "property": "Bader charges", "method": {"name": "r²SCAN, with Bader's analysis of the density", "program": "our DFT code", "known_error": "In our tests on over 100 crystals, our DFT code's and VASP's mean charges of an element differed by 0.01 e in the median, and by about 0.3 e at most, in perchlorates, where our DFT code's match a calculation with all the electrons."}, "notes": ["A Bader charge is not an oxidation state: in a salt it's usually smaller, and in an alloy it also counts how the atoms share the space.", "Our own script averages the atoms' charges, and gives any maximum of the density on a bond between two like atoms of a non-metal or metalloid to those atoms.", "Electrons between the atoms, as in an electride, count as an atom's unless the density has a maximum there."], "structure": {"cell": {"a": 3.64, "c": 8.186}, "sites": [["Rh", "2a", 0, 0, 0], ["Zn", "4d", 0, 0.5, 0.25], ["Al", "2b", 0, 0, 0.5]], "relaxed_in": "r²SCAN", "starting_structure": "a calculated one from the Alexandria database"}, "values": {"mean_charges_e": {"Rh": -1.67, "Zn": -0.01, "Al": 1.69}, "mean_basin_volumes_Å3": {"Rh": 21.0, "Zn": 13.0, "Al": 7.2}}, "ground_state": {"method": "r²SCAN", "program": "our DFT code", "energy_above_hull_meV_per_atom": 52, "magnetic_order": "none"}, "run_times": {"this_property": ["Our DFT code, r²SCAN single point with Bader charges (4 atoms, 3,888 k-points): 22 s on 4 vCPUs (AMD EPYC)."]}}